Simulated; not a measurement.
{"formula": "DyCuW2O8", "space_group": "P-1", "property": "relaxed structure and formation energy", "method": {"name": "r²SCAN", "program": "our DFT code", "known_error": "On compounds of trivalent lanthanides with 4f in the core in our tests, it missed measured volumes by 1.5% and five formation enthalpies by 0.1 eV per atom on average. Its competing phases and elements may have used any of our builds. Put on one zero, their energies agreed within 0.13 meV per atom in nine of ten, but about one magnetic run in fifty ended in another state."}, "notes": ["A learned potential took the relaxation's first steps, and DFT finished it. No distortion of lower symmetry was looked for, except any that an order of spins or orbitals brings, so the crystal may be unstable against one.", "The values with spin–orbit coupling rest on a further run, with no atom moved. All the others leave it out. In our tests on six compounds, our DFT code and VASP differed by 0.01 eV per atom on average in the coupling's effect on the formation energy.", "The hull is built from a list of measured and predicted phases of these elements, in the same method. Most of those were relaxed by a learned potential and then loosely by DFT, which in a few left the potential's cell as it was.", "A label such as O1 counts that element's sites, in the structure's order.", "The relaxed crystal is itself among the listed phases, one from the Materials Project.", "Dy is calculated as trivalent, with its 4f electrons held in the core, so their moment and levels are left out. Its PAW file is pslibrary's, regenerated with an added f projector that was set by agreement with VASP.", "Holding 4f in the core leaves false steps in formation energy from one lanthanide to the next. In our tests against measurement, and relative to La₂O₃, the sesquioxides in plain r²SCAN are bound too weakly by 0.4 eV for each Pr, 0.25 for Nd and 0.1 for Sm, and too strongly by up to 0.1 for Tb to Er and 0.2 for Tm. Gd's and Lu's, with 4f in the valence, are 0.15 and 0.2 too weak on that scale. The steps are smaller in alloys. The energy above the hull mostly cancels these steps. r²SCAN binds monovalent Cu in oxides too weakly against divalent Cu and the metal, by about 0.1 eV for each Cu atom in our test against measurement. So it makes Cu₂O unstable against CuO and Cu, though the real one is stable. A frozen 4f shell overstates the lanthanides' contraction. In our r²SCAN tests against measured cells, insulators' volumes were typically 2% too large with Pr or Nd and 1 to 2% too small with Dy to Tm, against 0.5% too large with Y, La or Lu.", "r²SCAN puts Cu's and Ag's filled d levels too high, so such a compound's gap is typically 0.8 to 1.5 eV too narrow, and can close.", "Its values with spin–orbit coupling are our DFT code's without it, plus the changes that VASP finds in r²SCAN, since our DFT code can't add it with our PAW files that hold 4f electrons in the core."], "structure": {"cell": {"a": 5, "b": 6.012, "c": 6.029, "alpha": 109.62, "beta": 91.91, "gamma": 113.22}, "sites": [["Dy", "1a", 0, 0, 0], ["Cu", "1f", 0.5, 0, 0.5], ["W", "2i", 0.2436, 0.4797, 0.6715], ["O", "2i", 0.0061, 0.2544, 0.7868], ["O", "2i", 0.0327, 0.6936, 0.6687], ["O", "2i", 0.4563, 0.2954, 0.5238], ["O", "2i", 0.4907, 0.2661, 0.0711]], "relaxed_in": "r²SCAN", "before_relaxation": {"source": "a calculated one from the Materials Project", "space_group": "P-1", "cell": {"a": 5.136, "b": 6.072, "c": 6.126, "alpha": 108.85, "beta": 91.62, "gamma": 113.99}, "sites": [["Dy", "1a", 0, 0, 0], ["Cu", "1f", 0.5, 0, 0.5], ["W", "2i", 0.2514, 0.4889, 0.6699], ["O", "2i", 0.0199, 0.2572, 0.791], ["O", "2i", 0.0257, 0.6916, 0.667], ["O", "2i", 0.4601, 0.2955, 0.5239], ["O", "2i", 0.4818, 0.2587, 0.0729]]}}, "values": {"formation_energy_eV_per_atom": -2.464, "energy_above_hull_meV_per_atom": 27, "band_gap_eV": 1.32, "gap_is_direct": false, "least_direct_gap_eV": 1.5, "density_g_per_cm3": 7.78, "volume_Å3_per_atom": 12.83, "magnetic_order_without_4f_moments": "none", "formation_energy_with_spin_orbit_eV_per_atom": -2.442, "band_gap_with_spin_orbit_eV": 1.28, "least_direct_gap_with_spin_orbit_eV": 1.45, "dimensions_of_bonding": 3, "is_polar": false, "nearest_neighbours_Å": {"W–O": 1.77, "Cu–O": 1.83, "Dy–O": 2.27}, "neighbours": {"Dy": "6 O (2 at 2.27, 2 at 2.28 and 2 at 2.30 Å) [DyO₆ octahedron, angles 78 to 102°]", "Cu": "6 O (2 at 1.83, 2 at 2.57 and 2 at 2.81 Å, the nearest two 180° apart) [2 more O at 3.28 Å]", "W": "6 O at 1.77 to 2.25 Å [WO₆ octahedron, uneven bonds, angles 72 to 104°]", "O1": "1 W at 1.77 Å, 1 Dy at 2.30 Å and 1 Cu at 2.57 Å", "O2": "2 W at 1.96 and 2.11 Å, 1 Dy at 2.28 Å and 1 Cu at 2.81 Å", "O3": "1 Cu at 1.83 Å and 2 W at 1.87 and 2.25 Å", "O4": "1 W at 1.78 Å and 1 Dy at 2.27 Å"}, "shortest_distances_of_other_pairs_Å": {"W–W": 3.28, "Cu–W": 3.41, "Dy–W": 3.75, "Dy–Cu": 3.85}, "lowest_mixture_of_other_formulas": [{"formula": "Dy2W3O12", "space_group": "C2/c", "share_of_atoms": 0.708, "formation_energy_eV_per_atom": -2.882, "structure_is_from": "the Materials Project"}, {"formula": "WO3", "space_group": "Pbcn", "share_of_atoms": 0.167, "formation_energy_eV_per_atom": -2.313, "structure_is_from": "the Materials Project"}, {"formula": "CuO", "space_group": "C2/c", "share_of_atoms": 0.083, "formation_energy_eV_per_atom": -0.771, "structure_is_from": "the Materials Project"}, {"formula": "Cu", "share_of_atoms": 0.042}], "energy_above_that_mixture_meV_per_atom": 27}, "notes_on_the_results": {"notes": ["Through its 6 O, Dy shares corners with 4 Cu and 8 W. Through its 6 O, Cu shares edges with 4 W, and corners with 4 Dy and 2 W. Through its 6 O, W shares edges with 2 Cu and 2 W, and corners with 4 Dy and 1 Cu.", "The formation energy is relative to hcp Dy (taken without spin, though weak 5d moments would lower that metal by about 20 meV per atom in r²SCAN with 4f frozen), fcc Cu, bcc W and O₂ molecules.", "No other structure of this formula was found to lie lower.", "No moments survive from a start with parallel spins.", "The band gap is indirect, from the zone-boundary point k = (0.5, −0.5, 0) to a point near k = (0.14, −0.5, 0.52). The least direct gap lies at the zone-boundary point k = (0, 0.5, −0.5). Here k is in the reciprocal axes of the conventional cell.", "In VASP's r²SCAN, the gap with spin–orbit coupling is 1.29 eV, against 1.33 eV without it."]}, "run_times": {"relaxation_and_ground_state": ["Our DFT code, r²SCAN single point (12 atoms, 64 k-points, spin-polarised): 26 s on 4 vCPUs (AMD EPYC).", "Our DFT code, r²SCAN single point (12 atoms, 252 k-points): 12 s on 16 vCPUs (AMD EPYC).", "Our DFT code, r²SCAN relaxation (12 atoms, 64 k-points, 7 steps): 10 s on 16 vCPUs (AMD EPYC).", "Our DFT code, r²SCAN single point with band energies (12 atoms, 64 k-points, bands at 240 k-points): 16 s on 16 vCPUs (AMD EPYC).", "Our DFT code, r²SCAN single point with band energies, 2 runs (12 atoms, 64 k-points): 19 s (bands at 45 k-points) and 24 s (bands at 74 k-points) on 4 vCPUs (AMD EPYC)."]}}